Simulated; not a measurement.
{"formula": "TbPO4", "space_group": "I4_1/amd", "property": "the optical frequencies, with the atoms that move in each", "method": {"name": "lattice dynamics at Γ, starting from the crystal as relaxed in revPBE", "program": "our DFT code", "run_in": "revPBE", "as_run": ["Our DFT code calculated the vibrations at Γ by perturbation theory in revPBE, for the relaxed crystal."], "in_general": "The harmonic frequencies at the zone centre of the primitive cell are calculated in the ground state's own method and magnetic order, for a metal or an insulator. They leave out the longitudinal shift, anharmonicity and the rest of the zone, so they can't show that a crystal is stable. Against 15 or more crystals' measurements, r²SCAN's and HSE06's highest frequency was typically 2 or 3% off, more if soft. Our DFT code gives the force constants, or VASP the forces on displaced atoms, from which our own scripts take them. The scripts impose the crystal's symmetry and the acoustic sum rule, and find the modes.", "caveats": ["Our PAW files hold the 4f electrons of Tb in the core, as those of a trivalent ion, so its 4f moments and levels are left out unless a method treats that shell by name."]}, "notes": ["Our DFT code calculated the vibrations at Γ by perturbation theory in revPBE, for the relaxed crystal."], "structure": {"origin_choice": 2, "cell": {"a": 7.073, "c": 6.104}, "sites": [["Tb", "4a", 0, 0.75, 0.125], ["P", "4b", 0, 0.25, 0.375], ["O", "16h", 0, 0.0774, 0.2152]], "relaxed_in": "revPBE", "starting_structure": "a measured one from the Crystallography Open Database"}, "values": {"lowest_optical_vibration_at_Γ_in_cm⁻¹": 124, "highest_vibration_at_Γ_without_the_longitudinal_shift_in_cm⁻¹": 993}, "notes_on_the_results": {"notes": ["Optical vibrations at Γ in cm⁻¹, each with the element that has the largest share of its kinetic energy: 124 (×2, 82% Tb), 124 (100% O), 131 (94% Tb), 172 (×2, 46% O), 176 (×2, 74% O), 217 (100% O), 249 (54% O), 262 (×2, 78% O), 281 (67% O), 310 (×2, 97% O), 312 (100% O), 391 (100% O), 462 (100% O), 491 (×2, 74% O), 525 (100% O), 542 (×2, 80% O), 593 (67% O), 613 (71% O), 919 (100% O), 927 (×2, 57% O), 931 (100% O), 955 (×2, 57% O), 993 (59% O), 993 (53% O). In a polar crystal these are the transverse frequencies.", "Each element's frequency in cm⁻¹, if one of its atoms moved in every primitive cell, all in step, with the other atoms held, as a root mean square over sites and directions: Tb 140, P 696 and O 557. The root mean square of all the frequencies at Γ, with the three acoustic ones as zero, is 539 cm⁻¹."]}, "run_times": {"this_calculation": ["Our DFT code, revPBE DFPT Γ-point phonons with their ground state (12 atoms, 4×4×4 k-mesh): 86 s on 4 vCPUs (AMD EPYC)."]}}